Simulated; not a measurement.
{"formula": "Sc4FeRh3", "space_group": "I4/mmm", "property": "a calculation that gave no result", "of": {"calculation": "a Mössbauer calculation", "settings": {"element": "Fe"}}, "method": {"name": "a Mössbauer calculation, for the crystal as relaxed in r²SCAN", "program": "dft"}, "notes": ["The remaining notes are on the crystal's structure and ground state.", "r²SCAN puts the magnetic metals Cr, Fe and Co too low in energy beside many of their compounds, so one that has been made can seem unstable, most of all where that element is among its competing phases.", "r²SCAN can give a metal moments that are too large, or that the real one lacks, and can choose the wrong order."], "caution": "The crystal's structure or ground state is in some doubt; see the notes after the results.", "structure": {"cell": {"a": 4.53, "c": 12.797}, "sites": [["Sc", "8g", 0, 0.5, 0.1241], ["Fe", "2a", 0, 0, 0], ["Rh", "2b", 0, 0, 0.5], ["Rh", "4e", 0, 0, 0.2486]], "relaxed_in": "r²SCAN", "starting_structure": "a calculated one from the Alexandria database"}, "ground_state": {"method": "r²SCAN", "program": "dft", "energy_above_hull_meV_per_atom": 73, "magnetic_order": "ferrimagnetic"}, "notes_on_the_results": {"notes": ["The electrons settled in another state when they were calculated again.", "The remaining notes are on the crystal's structure and ground state.", "In its magnetic order, a distortion strains the crystal by up to 0.3% and shifts atoms by up to 0.05 Å, which is averaged out in the structure that is given."]}, "run_times": {"this_calculation": ["r²SCAN single point with electric field gradients, 3 runs (16 atoms, 800 k-points, spin-polarised): 3.6 to 4.9 min each on 16 vCPUs (AMD EPYC), summing to 13 min."]}}